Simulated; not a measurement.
{"material": "ZrO2 with Ca on 3.12% of the cation sites, compensating vacancies on 1.56% of the O sites and uncompensated vacancies on 1.56% of the O sites, stress-free", "wanted": "its permittivity, stiffness and piezoelectric constants", "series": ["ZrO2 with 1 Ca on cation sites, 1 anion vacancy and n uncompensated anion vacancies, in a cell of 32 formula units, stress-free: the number n changes", "Fluorite oxides with 1 Ca on cation sites, 1 anion vacancy and 1 uncompensated anion vacancy, in a cell of 32 formula units, stress-free: the host changes", "ZrO2 with 1 X on cation sites, 1 anion vacancy and 1 uncompensated anion vacancy, in a cell of 32 formula units, stress-free: the element X changes"], "method": "Plane-wave PAW DFT in our DFT code, at 0 K, in a neutral periodic cell of 32 formula units, Zr31CaO62, with a smooth cutoff centred at 570 eV (510 in HSE06). Structures were searched with the learned potential PET-MAD, and relaxed on the forces of r²SCAN+rVV10. The cations are in one fixed quasi-random arrangement. Vacancies and guest anions are on the lowest sites that a search of each stress-free phase found. The search for the tetragonal phase leans against forms in which Hf and Zr lose their eighth bond, so such a form can lie lower. The cell's edges are relaxed and its angles held, but for the monoclinic one. Values in r²SCAN, PBEsol, LDA and HSE06 are each relaxed again in that functional, on its own lattice. Gaps are between the last filled and the first empty level on four k-points that include Γ, after a search for lower electronic states. Optical permittivities and Born charges are by perturbation theory, on k-points that our DFT code refines. The ions' harmonic response, the stiffness and the Berry phases are by finite differences on the k-point (¼, ¼, ¼), and in HSE06 on those four points.", "definitions": "Permittivities are relative and at fixed strain, stiffnesses are at fixed field, and piezoelectric constants are the proper ones. All are those of one domain, with no part from moving walls, hopping defects or a change of phase. Axes 1, 2 and 3 are x, y and z, which lie along or near each cell's a, b and c. In the polar phase a is the long axis, and c points along the polarisation as counted from the fluorite structure. The tetragonal phase has a cell like the fluorite's, and its fourfold axis is that of its largest shift, which is usually a. d33f is along c, with the plane across it clamped. A mean is a third of the trace. The effective polar frequency is that at which one vibration with all the Born charges' strength would give the ions' part of the permittivity. The shifts are means along axis 3, for a field or a strain along it, and linearity is tested only there. Coordinations are Hoppe's effective ones.", "known_errors": ["Mean errors of r²SCAN+rVV10 against measurements at room temperature, with marks that were set beforehand: monoclinic and polar fluorites' static permittivity, 17% on 4 values (mark 25%); bulk yttria-stabilised zirconia's static permittivity, 21% on 4 values (mark 20%) and 44% on 1 change with doping, which misses; doped tetragonal and cubic films' static permittivity, 41% on 6 values (mark 25%), which misses; yttria-stabilised zirconia's optical permittivity, 9% on 1 value (mark 10%).", "For HfO2 and its alloys alone, the sizes were off by these amounts: static permittivity −31 to +145% (8 values).", "For ZrO2 and its alloys alone, the sizes were off by these amounts: static permittivity −11 to +27% (6 values); optical permittivity +9% (1 value).", "Laboratories differ by up to about half on these permittivities. Stiffnesses, piezoelectric constants, strained films and uncompensated vacancies weren't checked against measurements.", "Against denser k-meshes, in one or two doped cells, the semilocal permittivities, stiffnesses and e33 moved by 0.2% at most, and the shears' e by under 2%, but the one k-point splits tetragonal HfO2's two equal principal values by up to 6%.", "In 16 polar cells VASP, along our DFT code's patterns of shifts, differed on average by 2.9% in the ions' part of ε33, 3.7% in e33 and 0.6% in C33.", "In 3 doped hafnias, the standard deviation between two or three quasi-random arrangements was 0 to 2% in the monoclinic phase's mean static permittivity, 1 to 5% in the polar one's, 18 to 39% in the tetragonal one's and 7 to 43% in e33.", "In 5 doped zirconias, the standard deviation between two or three quasi-random arrangements was 0 to 1% in the monoclinic phase's mean static permittivity, 1 to 10% in the polar one's, 2 to 7% in the tetragonal one's and 3 to 32% in e33."], "phases": {"polar orthorhombic (Pca2₁)": {"mean_static_permittivity": {"r²SCAN+rVV10": 25.5, "r²SCAN": 26.2, "PBEsol": 26.9, "LDA": 25.4, "HSE06": 25.2}, "static_permittivity_11_22_33": {"r²SCAN+rVV10": [21.4, 26.4, 28.7], "r²SCAN": [21.9, 27.4, 29.3], "PBEsol": [22.7, 28.4, 29.6], "LDA": [21.4, 26.5, 28.5], "HSE06": [21.1, 26.3, 28.2]}, "mean_optical_permittivity": {"r²SCAN+rVV10": 5.18, "r²SCAN": 5.16, "PBEsol": 5.67, "LDA": 5.66, "HSE06": 4.78}, "e33_C_per_m2": {"r²SCAN+rVV10": -1.63, "r²SCAN": -1.39, "PBEsol": -1.52, "LDA": -1.79, "HSE06": -1.25}, "e31_C_per_m2": {"r²SCAN+rVV10": -1.12, "r²SCAN": -1.35, "PBEsol": -1.0, "LDA": -0.57, "HSE06": -1.41}, "e32_C_per_m2": {"r²SCAN+rVV10": -1.74, "r²SCAN": -1.68, "PBEsol": -1.6, "LDA": -1.55, "HSE06": -1.55}, "e15_C_per_m2": {"r²SCAN+rVV10": -0.14, "r²SCAN": -0.19, "PBEsol": -0.14, "LDA": -0.04, "HSE06": -0.21}, "e24_C_per_m2": {"r²SCAN+rVV10": 0.73, "r²SCAN": 0.73, "PBEsol": 0.78, "LDA": 0.81, "HSE06": 0.65}, "d33_pm_per_V": {"r²SCAN+rVV10": -3.1, "r²SCAN": -2.1, "PBEsol": -3.0, "LDA": -4.3, "HSE06": -1.7}, "d31_pm_per_V": {"r²SCAN+rVV10": -0.7, "r²SCAN": -2.1, "PBEsol": -0.5, "LDA": 1.5, "HSE06": -2.6}, "d32_pm_per_V": {"r²SCAN+rVV10": -3.4, "r²SCAN": -3.1, "PBEsol": -3.3, "LDA": -3.3, "HSE06": -2.6}, "d15_pm_per_V": {"r²SCAN+rVV10": -1.8, "r²SCAN": -2.6, "PBEsol": -1.8, "LDA": -0.4, "HSE06": -2.9}, "d24_pm_per_V": {"r²SCAN+rVV10": 9.0, "r²SCAN": 9.2, "PBEsol": 10.4, "LDA": 10.3, "HSE06": 7.9}, "d33f_pm_per_V": {"r²SCAN+rVV10": -4.51, "r²SCAN": -3.78, "PBEsol": -4.32, "LDA": -4.95, "HSE06": -3.25}, "C11_C22_C33_GPa": {"r²SCAN+rVV10": [358, 365, 360], "r²SCAN": [339, 366, 364], "PBEsol": [347, 354, 349], "LDA": [378, 371, 360], "HSE06": [337, 382, 381]}, "C23_C13_C12_GPa": {"r²SCAN+rVV10": [123, 114, 145], "r²SCAN": [123, 106, 135], "PBEsol": [123, 115, 143], "LDA": [130, 133, 163], "HSE06": [128, 103, 133]}, "C44_C55_C66_GPa": {"r²SCAN+rVV10": [81, 79, 110], "r²SCAN": [79, 74, 106], "PBEsol": [75, 75, 105], "LDA": [79, 82, 113], "HSE06": [83, 73, 107]}, "Hill_bulk_and_shear_moduli_GPa": {"r²SCAN+rVV10": [205, 99], "r²SCAN": [200, 97], "PBEsol": [201, 94], "LDA": [217, 99], "HSE06": [203, 99]}, "gap_eV": {"r²SCAN+rVV10": 1.62, "r²SCAN": 1.66, "PBEsol": 1.37, "LDA": 1.31, "HSE06": 2.33}, "lattice_constants_A": {"r²SCAN+rVV10": [5.269, 5.061, 5.097], "r²SCAN": [5.283, 5.073, 5.111], "PBEsol": [5.254, 5.051, 5.084], "LDA": [5.209, 5.016, 5.045], "HSE06": [5.265, 5.059, 5.097]}, "what_explains_them_in_r²SCAN+rVV10": {"volume_per_cation_site_A3": 33.98, "density_g_per_cm3": 5.895, "by_element": {"Ca": {"coordination": 5.9, "bond_A": 2.297, "bader_charge_e": 1.58, "mean_born_charge_e": 2.62, "shift_against_O_pm_per_MV_per_cm": 1.21, "shift_against_O_pm_per_percent_of_strain": -2.17}, "Zr": {"coordination": 6.5, "bond_A": 2.142, "bader_charge_e": 2.65, "mean_born_charge_e": 5.3, "shift_against_O_pm_per_MV_per_cm": 1.02, "shift_against_O_pm_per_percent_of_strain": -1.2}, "O": {"coordination": 3.4, "bond_A": 2.144, "bader_charge_e": -1.35, "mean_born_charge_e": -2.69}}, "largest_shear_stress_that_the_held_shape_leaves_GPa": 0.2, "anions'_mean_polar_shift_A": 0.277, "vacancies'_and_guest_anions'_sites": [{"what": "anion vacancy", "bonded_sites": ["Zr", "Zr", "Zr", "Zr"], "nearest_dopant_A": 5.6, "nearest_vacancy_A": 4.2}, {"what": "anion vacancy", "bonded_sites": ["Ca", "Zr", "Zr"], "nearest_dopant_A": 2.0, "nearest_vacancy_A": 4.2}], "effective_polar_frequency_per_cm": 301, "ions'_part_of_the_permittivity_33": {"linear": 23.6, "between fields of ±1 MV/cm": 23.6}, "with_the_ions_clamped": {"e33_C_per_m2": 0.61, "C33_GPa": 409}, "ions'_part_of_e33_C_per_m2": {"linear": -2.24, "between strains of ±0.5%": -2.24}}}, "tetragonal (P4₂/nmc)": {"mean_static_permittivity": {"r²SCAN+rVV10": 46.3, "r²SCAN": 53.1, "PBEsol": 50.3, "LDA": 39.4, "HSE06": 50.5}, "static_permittivity's_principal_values": {"r²SCAN+rVV10": [20.2, 56.9, 61.8], "r²SCAN": [20.2, 66.5, 72.7], "PBEsol": [21.8, 61.0, 67.9], "LDA": [22.2, 46.2, 49.9], "HSE06": [20.6, 62.8, 67.9]}, "mean_optical_permittivity": {"r²SCAN+rVV10": 5.26, "r²SCAN": 5.23, "PBEsol": 5.81, "LDA": 5.86, "HSE06": 4.85}, "Hill_bulk_and_shear_moduli_GPa": {"r²SCAN+rVV10": [188, 72]}, "gap_eV": {"r²SCAN+rVV10": 1.49, "r²SCAN": 1.51, "PBEsol": 1.1, "LDA": 0.96, "HSE06": 2.19}, "lattice_constants_A": {"r²SCAN+rVV10": [5.184, 5.087, 5.09], "r²SCAN": [5.208, 5.099, 5.101], "PBEsol": [5.163, 5.075, 5.078], "LDA": [5.099, 5.036, 5.039], "HSE06": [5.184, 5.082, 5.084]}, "share_of_Hf_and_Zr_with_eight_bonds_of_those_that_vacancies_allow": {"r²SCAN+rVV10": 1.0, "r²SCAN": 1.0, "PBEsol": 1.0, "LDA": 1.0, "HSE06": 1.0}, "what_explains_them_in_r²SCAN+rVV10": {"volume_per_cation_site_A3": 33.56, "density_g_per_cm3": 5.968, "by_element": {"Ca": {"coordination": 6.7, "bond_A": 2.323, "bader_charge_e": 1.58, "mean_born_charge_e": 2.54, "shift_against_O_pm_per_MV_per_cm": 2.16}, "Zr": {"coordination": 6.6, "bond_A": 2.154, "bader_charge_e": 2.66, "mean_born_charge_e": 5.37, "shift_against_O_pm_per_MV_per_cm": 2.19}, "O": {"coordination": 3.4, "bond_A": 2.157, "bader_charge_e": -1.35, "mean_born_charge_e": -2.73}}, "largest_shear_stress_that_the_held_shape_leaves_GPa": 0.2, "anions'_mean_tetragonal_shift_along_a_b_c_A": [0.24, 0.01, 0.02], "vacancies'_and_guest_anions'_sites": [{"what": "anion vacancy", "bonded_sites": ["Ca", "Zr", "Zr", "Zr"], "nearest_dopant_A": 2.1, "nearest_vacancy_A": 3.3}, {"what": "anion vacancy", "bonded_sites": ["Zr", "Zr", "Zr", "Zr"], "nearest_dopant_A": 4.2, "nearest_vacancy_A": 3.3}], "effective_polar_frequency_per_cm": 213, "ions'_part_of_the_permittivity_33": {"linear": 54.7, "between fields of ±1 MV/cm": 54.8}}}, "monoclinic (P2₁/c)": {"mean_static_permittivity": {"r²SCAN+rVV10": 19.7, "r²SCAN": 20.0, "PBEsol": 20.6, "LDA": 19.4, "HSE06": 19.2}, "static_permittivity's_principal_values": {"r²SCAN+rVV10": [16.2, 20.7, 22.1], "r²SCAN": [16.7, 20.9, 22.4], "PBEsol": [17.1, 21.5, 23.2], "LDA": [16.1, 20.3, 22.0], "HSE06": [16.3, 19.9, 21.3]}, "mean_optical_permittivity": {"r²SCAN+rVV10": 5.03, "r²SCAN": 4.98, "PBEsol": 5.46, "LDA": 5.47, "HSE06": 4.62}, "Hill_bulk_and_shear_moduli_GPa": {"r²SCAN+rVV10": [163, 86]}, "gap_eV": {"r²SCAN+rVV10": 1.77, "r²SCAN": 1.81, "PBEsol": 1.51, "LDA": 1.45, "HSE06": 2.44}, "lattice_constants_A": {"r²SCAN+rVV10": [5.298, 5.137, 5.231], "r²SCAN": [5.335, 5.162, 5.226], "PBEsol": [5.3, 5.136, 5.212], "LDA": [5.245, 5.092, 5.182], "HSE06": [5.327, 5.158, 5.199]}, "what_explains_them_in_r²SCAN+rVV10": {"angles_deg": [90.0, 90.0, 99.1], "volume_per_cation_site_A3": 35.15, "density_g_per_cm3": 5.699, "by_element": {"Ca": {"coordination": 5.9, "bond_A": 2.274, "bader_charge_e": 1.57, "mean_born_charge_e": 2.66, "shift_against_O_pm_per_MV_per_cm": 0.52}, "Zr": {"coordination": 6.5, "bond_A": 2.138, "bader_charge_e": 2.64, "mean_born_charge_e": 5.21, "shift_against_O_pm_per_MV_per_cm": 0.57}, "O": {"coordination": 3.4, "bond_A": 2.141, "bader_charge_e": -1.34, "mean_born_charge_e": -2.65}}, "largest_shear_stress_that_the_held_shape_leaves_GPa": 0.3, "vacancies'_and_guest_anions'_sites": [{"what": "anion vacancy", "bonded_sites": ["Zr", "Zr", "Zr", "Zr"], "nearest_dopant_A": 6.0, "nearest_vacancy_A": 4.3}, {"what": "anion vacancy", "bonded_sites": ["Ca", "Zr", "Zr"], "nearest_dopant_A": 2.1, "nearest_vacancy_A": 4.3}], "effective_polar_frequency_per_cm": 348, "ions'_part_of_the_permittivity_33": {"linear": 15.5, "between fields of ±1 MV/cm": 15.5}}}}, "changes": {"from": "ZrO2 with Ca on 3.12% of the cation sites and compensating vacancies on 1.56% of the O sites, stress-free", "the polar phase's mean static permittivity": {"r²SCAN+rVV10": 0.4, "r²SCAN": 0.3, "PBEsol": 0.5, "LDA": 0.7, "HSE06": 0.3, "methods_agree_on_the_sign": "too close to tell"}, "the polar phase's e33, in C/m²": {"r²SCAN+rVV10": -0.14, "r²SCAN": -0.1, "PBEsol": -0.14, "LDA": -0.17, "HSE06": -0.06, "methods_agree_on_the_sign": "yes"}, "the polar phase's d33 with its plane clamped, in pm/V": {"r²SCAN+rVV10": -0.48, "r²SCAN": -0.33, "PBEsol": -0.49, "LDA": -0.6, "HSE06": -0.19, "methods_agree_on_the_sign": "yes"}, "the tetragonal phase's mean static permittivity": {"r²SCAN+rVV10": 0.7, "r²SCAN": 0.3, "PBEsol": 1.6, "LDA": 0.9, "HSE06": 0.6, "methods_agree_on_the_sign": "too close to tell"}, "the monoclinic phase's mean static permittivity": {"r²SCAN+rVV10": 0.2, "r²SCAN": 0.1, "PBEsol": 0.2, "LDA": 0.2, "HSE06": 0.1, "methods_agree_on_the_sign": "too close to tell"}}, "r²SCAN+rVV10_structure_of_the_polar_phase": {"cell_A": [[10.538, 0.0, 0.0], [0.0, 10.123, 0.0], [0.0, 0.0, 10.193]], "fractional_positions": {"Ca": "0.9879 0.9923 0.9945", "Zr": "0.9830 0.9907 0.5015; 0.0142 0.7593 0.7527; 0.0135 0.7596 0.2493; 0.9855 0.4877 0.9980; 0.9827 0.4952 0.5034; 0.0137 0.2584 0.7462; 0.0106 0.2667 0.2655; 0.7662 0.9894 0.7498; 0.7676 0.9912 0.2485; 0.7368 0.7610 0.0025; 0.7343 0.7596 0.5003; 0.7642 0.4904 0.7510; 0.7651 0.4934 0.2484; 0.7333 0.2547 0.0012; 0.7314 0.2566 0.4997; 0.4825 0.9904 0.0036; 0.4830 0.9891 0.5006; 0.5160 0.7569 0.7513; 0.5153 0.7585 0.2515; 0.4886 0.4956 0.9987; 0.4831 0.4919 0.4997; 0.5164 0.2567 0.7484; 0.5156 0.2575 0.2503; 0.2621 0.9866 0.7539; 0.2632 0.9896 0.2527; 0.2334 0.7585 0.0011; 0.2327 0.7575 0.5001; 0.2632 0.4938 0.7488; 0.2640 0.4911 0.2450; 0.2559 0.2631 0.9820; 0.2353 0.2570 0.4993", "O": "0.8629 0.8500 0.8700; 0.8830 0.8541 0.6233; 0.8659 0.8579 0.3766; 0.8753 0.8449 0.1298; 0.9347 0.5851 0.8191; 0.8152 0.5909 0.5723; 0.9319 0.5905 0.3226; 0.8161 0.5853 0.0661; 0.8654 0.3524 0.8753; 0.8817 0.3560 0.6240; 0.8645 0.3570 0.3767; 0.8903 0.3547 0.1265; 0.9276 0.0926 0.7988; 0.8117 0.0865 0.5615; 0.9364 0.0902 0.3167; 0.8194 0.1000 0.0794; 0.6136 0.8941 0.8760; 0.6319 0.8918 0.6255; 0.6149 0.8932 0.3757; 0.6319 0.8971 0.1255; 0.6803 0.6558 0.8214; 0.5653 0.6591 0.5690; 0.6829 0.6593 0.3199; 0.5668 0.6624 0.0717; 0.6099 0.3903 0.8737; 0.6332 0.3935 0.6242; 0.6144 0.3940 0.3743; 0.6374 0.3923 0.1245; 0.6784 0.1550 0.8231; 0.5645 0.1574 0.5719; 0.6811 0.1596 0.3208; 0.5639 0.1579 0.0729; 0.3689 0.8559 0.8759; 0.3821 0.8563 0.6274; 0.3657 0.8544 0.3766; 0.3843 0.8560 0.1261; 0.4322 0.5857 0.8185; 0.3168 0.5904 0.5670; 0.4320 0.5877 0.3164; 0.3158 0.5872 0.0687; 0.3833 0.3558 0.6280; 0.3633 0.3555 0.3708; 0.3909 0.3559 0.1146; 0.4175 0.1069 0.8370; 0.3152 0.0916 0.5760; 0.4307 0.0911 0.3239; 0.3050 0.0897 0.0751; 0.1241 0.8851 0.8703; 0.1317 0.8953 0.6243; 0.1144 0.8920 0.3766; 0.1378 0.8853 0.1302; 0.1814 0.6562 0.8226; 0.0666 0.6596 0.5727; 0.1836 0.6561 0.3216; 0.0701 0.6479 0.0762; 0.1240 0.3915 0.8747; 0.1339 0.3927 0.6231; 0.1149 0.3984 0.3753; 0.1357 0.3595 0.1214; 0.1709 0.1518 0.8328; 0.0650 0.1629 0.5646; 0.1784 0.1584 0.3192"}}, "run_times": ["one phase's search with PET-MAD, and its r²SCAN+rVV10 relaxations in our DFT code, 6 runs (95 atoms): 560 to 1,906 s each on 4 vCPUs (AMD EPYC).", "r²SCAN+rVV10 single points in our DFT code with a vacancy on each distinct site, and relaxations with steps from PET-MAD, 3 runs (94 atoms): 1,132 to 2,015 s each on 8 vCPUs (AMD EPYC, Intel Xeon).", "r²SCAN+rVV10 relaxations and responses to fields and strains, for 3 phases, in our DFT code (94 atoms): 8,975 s on 16 vCPUs (Intel Xeon).", "the phases relaxed again in r²SCAN, in our DFT code, with steps from PET-MAD (94 atoms): 252 s on 8 vCPUs (AMD EPYC).", "r²SCAN relaxations and responses to fields and strains, for 3 phases, in our DFT code (94 atoms): 2,119 s on 16 vCPUs (Intel Xeon).", "the phases relaxed again in PBEsol, in our DFT code, with steps from PET-MAD (94 atoms): 270 s on 8 vCPUs (AMD EPYC).", "PBEsol relaxations and responses to fields and strains, for 3 phases, in our DFT code (94 atoms): 2,009 s on 16 vCPUs (Intel Xeon).", "the phases relaxed again in LDA, in our DFT code, with steps from PET-MAD (94 atoms): 188 s on 8 vCPUs (AMD EPYC).", "LDA relaxations and responses to fields and strains, for 3 phases, in our DFT code (94 atoms): 1,024 s on 16 vCPUs (AMD EPYC).", "HSE06 relaxations and responses to fields and strains, for 3 phases, in our DFT code (94 atoms): 17,352 s on 16 vCPUs (Intel Xeon)."]}